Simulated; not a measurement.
{"formula": "Ba2Zn5Ge", "space_group": "Cmcm", "property": "Bader charges", "method": {"name": "r²SCAN, with Bader's analysis of the density", "program": "our DFT code", "known_error": "In our tests on over 100 crystals, our DFT code's and VASP's mean charges of an element differed by 0.01 e in the median, and by about 0.3 e at most, in perchlorates, where our DFT code's match a calculation with all the electrons."}, "notes": ["Sites are numbered by element in the order of the structure's list, and are given only where an element's atoms differ by 0.05 e or more.", "A Bader charge is not an oxidation state: in a salt it's usually smaller, and in an alloy it also counts how the atoms share the space.", "Our own script averages the atoms' charges, and gives any maximum of the density on a bond between two like atoms of a non-metal or metalloid to those atoms.", "Electrons between the atoms, as in an electride, count as an atom's unless the density has a maximum there."], "structure": {"cell": {"a": 4.879, "b": 16.863, "c": 9.159}, "sites": [["Ba", "4a", 0, 0, 0], ["Ba", "4c", 0, 0.2096, 0.25], ["Zn", "4c", 0, 0.4116, 0.25], ["Zn", "8f", 0, 0.186, 0.6091], ["Zn", "8f", 0, 0.3505, 0.5138], ["Ge", "4c", 0, 0.5641, 0.25]], "relaxed_in": "r²SCAN", "starting_structure": "a calculated one from the Alexandria database"}, "values": {"mean_charges_e": {"Ba": 1.18, "Zn": -0.25, "Ge": -1.08}, "charges_of_unlike_sites_e": {"Ba1": 1.22, "Ba2": 1.13, "Zn1": -0.12, "Zn2": -0.32, "Zn3": -0.26}, "mean_basin_volumes_Å3": {"Ba": 26.5, "Zn": 20.8, "Ge": 31.3}}, "ground_state": {"method": "r²SCAN", "program": "our DFT code", "energy_above_hull_meV_per_atom": 106, "magnetic_order": "none"}, "run_times": {"this_property": ["Our DFT code, r²SCAN single point with Bader charges (16 atoms, 240 k-points): 28 s on 16 vCPUs (Intel Xeon)."]}}